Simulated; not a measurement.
{"material": "amorphous SiO₂/largely crystalline HfO₂ with an oxide layer of 50% Ba and 50% V", "family": "dipole layers between amorphous silica and largely crystalline hafnia", "design": {"dopant": "Ba", "codopant": "V", "share": 50}, "added_cations_1e14_per_cm2": {"Ba": 3.63, "V": 3.63}, "method": "Learned potentials made this structure. NEP89 quenched the two films, and PET-MAD relaxed them, and then, with every mass set to 25 u, melted the middle of the stack at 5000 K, held it at 3200 K for 4.5 ps, cooled it to 1400 K in 9 ps and then to 100 K, and relaxed it. r²SCAN at 500 eV (PAW, Γ point, dipole correction) then relaxed it for up to 12 steps, towards 0.12 eV/Å. Atoms tagged 0 stayed where the potentials put them, and those tagged 2 moved as one body. The undoped stacks' and crystalline oxides' values were calculated beforehand in the DFT code, with the same PAW files. A threshold shift is the vacuum step of a blank, which is the same stack with a layer of HfO₂, less this stack's.", "check_against_measurements": "This method missed its check: for six elements, differences between mean shifts were 0.32 V off, where 0.25 was allowed and predicting no change gives 0.44. That supports a large change's direction, and not its size. The other quantities are unchecked. No measured shift was compared for Ba. No measured shift was compared for V.", "limits": "There is no silicon channel, gate metal or fixed charge, and the layer was put at the interface by hand. The potentials have no explicit long-range electrostatics. PET-MAD's energies favour large dipoles more than r²SCAN's do, so it probably exaggerates differences between layers. The slab's free faces can set its gap. The melt's height is fixed by an assumed volume for each oxide, which the added thickness mostly repeats.", "note": "This is one small glass. Its step scatters from glass to glass by 0.6 to 1.2 V, depending on the layer, so only the mean of many is a prediction. A state's shares are as the DFT code divides it among the atoms, and another division would give other shares.", "zero_of_the_shifts": "The blank only adds HfO₂ to HfO₂, which should shift nothing, yet its vacuum step lies 0.26 ± 0.05 V from that of the stack with no layer, for an unknown cause. So the zero of these shifts is unsure by about that much, and those from the blank were mostly more negative than the measured ones.", "threshold_shift_of_all_cells_V": {"mean": -0.621, "standard_error": 0.083, "cells": 127, "mean_from_the_stack_with_no_layer": -0.362}, "r2SCAN": {"vacuum_step_hafnia_less_silica_eV": -2.291, "slab_gap_eV": 1.655, "highest_filled_state_shares": {"Si": 0.05, "O": 0.94, "Hf": 0.0, "Ba": 0.01, "V": 0.0}, "lowest_empty_state_shares": {"Si": 0.02, "O": 0.28, "Hf": 0.0, "Ba": 0.0, "V": 0.69}, "threshold_shift_V": 0.597, "largest_force_left_eV_per_angstrom": 0.356, "dopants": {"Ba": {"effective_coordination_number": 5.87, "oxygen_bond_angstrom": 2.693, "share_of_its_oxygens_on_Si": 0.58, "share_of_its_oxygens_on_Hf": 0.26}, "V": {"effective_coordination_number": 3.8, "oxygen_bond_angstrom": 1.7, "share_of_its_oxygens_on_Si": 0.44, "share_of_its_oxygens_on_Hf": 0.25}}, "Si_O_Si_bridges": 40, "oxygens_on_one_Si": 16, "O_O_bonds": 0}, "structure_from_the_learned_potentials": {"cell_angstrom": [10.5, 10.5, 30.0], "elements": "Si O O O O O Si O O O O O Si Si O Si O O O Si O O O Si O Si Si Si O O Si Si O Si Si Si O O O Si Si O Si O O Si O O O O O Si O Si O O O O Si O Si O Si O O O O O O O O O O O O O O O Hf Hf O O O O O Hf Hf Hf Hf O O O O O O O Hf O Hf Hf O Hf O Hf Hf O O O O O Hf O O O O O O Hf O O O Hf O O Hf Hf O Hf O O Hf O Hf Hf O Hf O O O O O O Hf Hf O O O Ba V O Ba O O O O O O V Ba O V Ba O O O V", "tags": "1101111100111111100001001000011101100010000010000010101010100010111001111112221212212121112122112122222122211121121221121211111222122122111222111111111111111111111111", "positions_angstrom": [[0.749, 1.736, 11.535], [3.181, 7.343, 15.281], [5.498, 1.942, 7.886], [5.265, 8.151, 11.957], [4.03, 0.389, 12.452], [3.593, 7.074, 10.365], [2.332, 6.513, 9.528], [1.364, 3.793, 19.088], [8.62, 5.064, 6.787], [3.021, 6.167, 8.093], [1.932, 0.936, 10.787], [9.635, 4.94, 11.231], [4.611, 8.33, 10.456], [6.365, 4.454, 13.388], [2.888, 4.762, 14.67], [7.706, 2.489, 15.392], [7.129, 4.542, 11.933], [2.45, 4.68, 5.884], [6.457, 4.384, 8.115], [3.416, 8.642, 6.348], [3.221, 0.674, 7.526], [8.028, 5.768, 9.458], [1.993, 8.897, 7.143], [6.089, 3.212, 7.064], [8.992, 6.292, 14.095], [8.752, 9.887, 7.409], [2.376, 6.126, 6.578], [6.188, 8.374, 7.898], [5.011, 3.895, 6.061], [4.151, 1.674, 9.992], [3.857, 3.446, 14.555], [3.5, 0.554, 10.999], [9.232, 0.253, 6.109], [8.156, 5.514, 11.051], [0.721, 4.827, 11.541], [0.744, 7.982, 7.67], [3.233, 3.182, 7.879], [9.786, 8.64, 7.581], [1.114, 7.566, 9.208], [7.53, 5.58, 7.902], [8.826, 3.444, 6.688], [0.48, 1.343, 7.726], [0.002, 1.269, 6.167], [3.533, 9.895, 5.317], [1.666, 5.263, 10.295], [3.462, 3.5, 6.28], [7.404, 2.807, 6.216], [4.726, 8.61, 7.281], [8.807, 0.345, 8.728], [3.287, 2.171, 5.373], [6.031, 6.044, 13.776], [3.953, 1.818, 8.428], [0.37, 0.94, 12.843], [2.821, 0.724, 5.92], [4.939, 3.707, 13.349], [9.991, 2.781, 5.76], [4.673, 3.513, 16.036], [9.069, 2.975, 8.23], [2.455, 5.991, 15.687], [6.768, 6.92, 7.48], [9.789, 1.638, 8.787], [0.836, 6.633, 6.74], [4.16, 2.717, 17.337], [7.237, 9.408, 7.235], [3.736, 9.629, 10.194], [10.131, 1.875, 10.334], [1.084, 3.31, 11.952], [3.229, 7.18, 5.666], [1.272, 0.677, 5.406], [7.899, 2.527, 17.002], [7.124, 3.853, 14.683], [5.939, 8.351, 9.501], [0.938, 9.213, 20.514], [8.993, 5.54, 21.109], [8.906, 2.155, 20.974], [10.053, 5.536, 24.634], [1.996, 5.542, 24.673], [7.564, 3.794, 22.865], [2.306, 1.997, 19.345], [0.848, 0.286, 24.254], [2.692, 2.065, 17.287], [10.09, 3.785, 22.676], [1.997, 9.035, 24.673], [8.933, 9.009, 20.929], [4.797, 5.548, 24.615], [10.054, 0.379, 20.529], [3.428, 9.04, 23.138], [10.424, 3.81, 20.61], [2.438, 5.537, 19.184], [3.761, 8.944, 21.044], [4.799, 2.047, 24.616], [0.92, 1.959, 20.854], [10.09, 7.288, 22.677], [4.839, 7.292, 22.656], [6.526, 4.024, 18.988], [6.675, 1.16, 15.172], [8.681, 5.543, 23.161], [3.89, 7.349, 18.976], [8.68, 2.043, 23.161], [0.848, 7.288, 24.255], [7.566, 7.295, 22.865], [6.089, 0.296, 24.248], [4.798, 9.045, 24.612], [2.522, 8.86, 19.276], [0.849, 3.787, 24.255], [2.31, 0.288, 22.855], [4.838, 3.791, 22.66], [1.9, 9.292, 17.371], [6.599, 7.158, 18.86], [0.997, 5.549, 20.835], [6.09, 3.794, 24.248], [0.961, 5.881, 12.751], [9.08, 3.946, 19.078], [7.238, 5.545, 24.678], [3.992, 3.509, 18.806], [2.312, 3.791, 22.858], [10.053, 9.044, 24.632], [7.93, 8.887, 18.998], [6.829, 9.6, 17.302], [2.0, 2.037, 24.673], [8.425, 0.411, 19.205], [6.09, 7.295, 24.245], [6.267, 5.606, 20.918], [6.92, 8.544, 13.981], [5.201, 7.359, 20.487], [7.762, 5.565, 19.529], [3.749, 5.423, 20.809], [3.429, 2.04, 23.141], [7.24, 2.047, 24.683], [7.562, 0.297, 22.866], [5.153, 3.8, 20.525], [7.238, 9.047, 24.679], [3.428, 5.543, 23.141], [4.948, 0.316, 20.594], [2.309, 7.29, 22.854], [8.68, 9.046, 23.159], [1.328, 7.195, 19.045], [5.324, 1.54, 17.621], [6.177, 1.907, 20.33], [4.837, 0.294, 22.66], [10.058, 2.037, 24.629], [10.088, 0.284, 22.674], [10.432, 7.304, 20.565], [7.777, 2.358, 19.006], [9.068, 7.13, 19.096], [2.978, 2.152, 14.478], [4.661, 9.921, 15.906], [0.732, 2.982, 15.33], [0.063, 6.68, 14.075], [3.466, 0.227, 19.234], [9.001, 10.244, 13.855], [6.197, 9.248, 20.226], [9.014, 2.147, 14.6], [0.275, 8.33, 13.991], [9.57, 9.19, 17.633], [2.806, 5.503, 17.198], [3.689, 2.131, 21.001], [5.896, 0.287, 16.492], [2.547, 10.01, 14.222], [0.608, 0.8, 18.683], [0.419, 10.146, 17.304], [5.385, 7.262, 16.339], [7.854, 7.016, 11.729], [0.318, 0.347, 15.815], [0.806, 5.974, 15.558], [6.569, 7.443, 12.852]]}, "structure_after_r2SCAN": {"cell_angstrom": [10.5, 10.5, 30.0], "elements": "Si O O O O O Si O O O O O Si Si O Si O O O Si O O O Si O Si Si Si O O Si Si O Si Si Si O O O Si Si O Si O O Si O O O O O Si O Si O O O O Si O Si O Si O O O O O O O O O O O O O O O Hf Hf O O O O O Hf Hf Hf Hf O O O O O O O Hf O Hf Hf O Hf O Hf Hf O O O O O Hf O O O O O O Hf O O O Hf O O Hf Hf O Hf O O Hf O Hf Hf O Hf O O O O O O Hf Hf O O O Ba V O Ba O O O O O O V Ba O V Ba O O O V", "tags": "1101111100111111100001001000011101100010000010000010101010100010111001111112221212212121112122112122222122211121121221121211111222122122111222111111111111111111111111", "positions_angstrom": [[0.785, 1.768, 11.517], [3.646, 7.676, 15.311], [5.498, 1.942, 7.886], [5.35, 8.202, 11.97], [4.166, 0.567, 12.45], [3.671, 7.162, 10.334], [2.403, 6.588, 9.526], [1.837, 4.348, 19.236], [8.62, 5.064, 6.787], [3.021, 6.167, 8.093], [1.964, 0.912, 10.843], [9.795, 5.169, 11.15], [4.69, 8.4, 10.472], [6.71, 4.729, 13.459], [3.266, 5.068, 14.823], [8.022, 2.804, 15.508], [7.36, 4.733, 11.962], [2.45, 4.68, 5.884], [6.457, 4.384, 8.115], [3.416, 8.642, 6.348], [3.221, 0.674, 7.526], [8.055, 5.83, 9.437], [1.993, 8.897, 7.143], [6.089, 3.212, 7.064], [9.36, 6.957, 14.37], [8.752, 9.887, 7.409], [2.376, 6.126, 6.578], [6.188, 8.374, 7.898], [5.011, 3.895, 6.061], [4.133, 1.75, 9.994], [4.248, 3.761, 14.718], [3.558, 0.626, 11.023], [9.232, 0.253, 6.109], [8.299, 5.699, 11.014], [0.827, 4.918, 11.553], [0.744, 7.982, 7.67], [3.233, 3.182, 7.879], [9.786, 8.64, 7.581], [1.14, 7.585, 9.213], [7.53, 5.58, 7.902], [8.826, 3.444, 6.688], [0.48, 1.343, 7.726], [0.002, 1.269, 6.167], [3.533, 9.895, 5.317], [1.827, 5.358, 10.38], [3.462, 3.5, 6.28], [7.404, 2.807, 6.216], [4.726, 8.61, 7.281], [8.807, 0.345, 8.728], [3.287, 2.171, 5.373], [6.419, 6.328, 13.842], [3.953, 1.818, 8.428], [0.438, 1.127, 12.917], [2.821, 0.724, 5.92], [5.294, 3.99, 13.489], [9.991, 2.781, 5.76], [5.122, 3.893, 16.152], [9.069, 2.975, 8.23], [2.892, 6.358, 15.78], [6.768, 6.92, 7.48], [9.789, 1.638, 8.787], [0.836, 6.633, 6.74], [4.597, 3.162, 17.483], [7.237, 9.408, 7.235], [3.821, 9.704, 10.24], [10.167, 1.872, 10.328], [1.13, 3.364, 11.874], [3.229, 7.18, 5.666], [1.272, 0.677, 5.406], [8.197, 2.972, 17.106], [7.595, 4.164, 14.688], [5.997, 8.406, 9.504], [1.399, 9.771, 20.624], [9.465, 6.101, 21.206], [9.366, 2.711, 21.083], [10.536, 6.101, 24.738], [2.479, 6.107, 24.777], [8.047, 4.359, 22.969], [2.742, 2.544, 19.469], [1.331, 0.852, 24.358], [3.122, 2.552, 17.435], [10.573, 4.351, 22.78], [2.48, 9.601, 24.777], [9.395, 9.566, 21.033], [5.28, 6.113, 24.719], [10.503, 0.935, 20.636], [3.911, 9.606, 23.242], [10.881, 4.365, 20.711], [2.896, 6.088, 19.297], [4.242, 9.489, 21.152], [5.282, 2.612, 24.72], [1.368, 2.505, 20.977], [10.573, 7.853, 22.781], [5.322, 7.858, 22.76], [6.98, 4.583, 19.099], [6.854, 1.591, 15.31], [9.164, 6.109, 23.265], [4.36, 7.901, 19.074], [9.163, 2.609, 23.264], [1.331, 7.854, 24.359], [8.049, 7.861, 22.969], [6.572, 0.861, 24.352], [5.281, 9.61, 24.716], [2.983, 9.404, 19.397], [1.332, 4.353, 24.359], [2.793, 0.853, 22.959], [5.321, 4.356, 22.764], [2.368, 9.814, 17.495], [7.062, 7.71, 18.975], [1.463, 6.112, 20.946], [6.573, 4.36, 24.352], [1.034, 5.753, 12.934], [9.53, 4.482, 19.176], [7.721, 6.111, 24.782], [4.466, 4.014, 18.913], [2.795, 4.356, 22.962], [10.536, 9.609, 24.736], [8.399, 9.439, 19.076], [7.326, 10.055, 17.348], [2.482, 2.602, 24.777], [8.873, 0.954, 19.309], [6.573, 7.861, 24.349], [6.745, 6.166, 21.031], [7.128, 8.896, 13.858], [5.674, 7.919, 20.581], [8.227, 6.118, 19.633], [4.224, 5.982, 20.906], [3.912, 2.606, 23.245], [7.723, 2.612, 24.787], [8.045, 0.862, 22.97], [5.618, 4.354, 20.631], [7.72, 9.612, 24.783], [3.911, 6.108, 23.244], [5.406, 0.88, 20.696], [2.792, 7.856, 22.957], [9.163, 9.612, 23.263], [1.793, 7.747, 19.162], [5.726, 1.957, 17.821], [6.643, 2.468, 20.454], [5.32, 0.859, 22.763], [10.54, 2.603, 24.733], [10.571, 0.849, 22.778], [10.893, 7.863, 20.669], [8.219, 2.902, 19.108], [9.538, 7.694, 19.192], [3.403, 2.45, 14.61], [5.014, 10.262, 16.175], [1.028, 3.306, 14.721], [0.46, 6.986, 14.149], [3.884, 0.772, 19.392], [9.389, 10.278, 14.254], [6.653, 9.822, 20.291], [9.297, 2.228, 14.816], [0.901, 8.552, 13.809], [10.04, 9.754, 17.67], [3.288, 6.005, 17.317], [4.156, 2.696, 21.116], [6.24, 0.696, 16.673], [2.995, 10.265, 14.397], [1.039, 1.352, 18.788], [0.912, 10.708, 17.401], [5.8, 7.649, 16.495], [8.032, 7.201, 11.708], [0.872, 0.81, 15.871], [1.241, 6.401, 15.65], [6.769, 7.71, 12.821]]}, "run_times": ["melt and quench of 2 cells with the learned potential PET-MAD, 64 runs (166 atoms): 2,913 to 5,235 s each on 4 vCPUs (AMD EPYC, Intel Xeon).", "r²SCAN relaxation, 128 runs (166 atoms): 122 to 1,188 s each on 16 vCPUs (AMD EPYC, Intel Xeon).", "HSE06 single point, 4 runs (166 atoms): 581 to 1,053 s each on 16 vCPUs (AMD EPYC)."]}